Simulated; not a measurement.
{"formula": "NH4NaSO4·2H2O", "space_group": "P2_12_12_1", "property": "infrared spectrum", "method": {"name": "r²SCAN+rVV10, from the harmonic vibrations at Γ and the Born charges, with the response to a field in r²SCAN", "program": "dft", "known_error": "In our tests of r²SCAN on 200 measured infrared and Raman lines of 41 crystals, half of the frequencies were within 1.6% and nine in ten within 7%, soft ones worst, but no intensity was compared with a measurement."}, "notes": ["By symmetry, the optical modes are 51A, seen in Raman spectra alone; and 50B1 + 50B2 + 50B3, seen in both Raman and infrared spectra.", "Only a few kinds of bond are examined in naming a mode's motion, so it may also stretch others.", "The lines are at their harmonic, transverse frequencies. Stability away from Γ wasn't calculated. Intensities are areas, averaged over directions and for a mole of the formula as it's written. A relative one has the largest as 100, and is null where symmetry forbids the line. Brackets give the direction of the field that is absorbed. Only the main shares of the kinetic energy are given.", "Harmonic stretches of bonds to H lie several per cent above the real ones.", "The remaining notes are on the crystal's structure and ground state.", "The gap in r²SCAN+rVV10 is typically 20 to 30% too narrow, by our tests."], "caution": "Some of these results are doubtful; see the notes after them.", "values": {"infrared_active_lines": 150, "strongest_line_cm-1": 3428, "its_intensity_km_per_mol": 1659, "total_intensity_km_per_mol": 13706, "highest_polar_longitudinal_frequency_cm-1": 3597, "lines": [{"frequency_cm-1": 35, "symmetry": "A", "relative_intensity": null, "raman_active": true, "kinetic_energy": "O 59%, S 16%"}, {"frequency_cm-1": 55, "symmetry": "A", "relative_intensity": null, "raman_active": true, "kinetic_energy": "O 64%, S 17%"}, {"frequency_cm-1": 58, "symmetry": "B1 (∥ c)", "relative_intensity": 0, "raman_active": true, "kinetic_energy": "O 60%, Na 19%"}, {"frequency_cm-1": 60, "symmetry": "B1 (∥ c)", "relative_intensity": 0, "raman_active": true, "kinetic_energy": "O 55%, S 22%, N 15%", "motion": "shifts SO₄ groups"}, {"frequency_cm-1": 66, "symmetry": "B2 (∥ b)", "relative_intensity": 0, "raman_active": true, "kinetic_energy": "O 61%, S 20%", "motion": "shifts SO₄ groups"}, {"frequency_cm-1": 68, "symmetry": "B3 (∥ a)", "relative_intensity": 0, "raman_active": true, "kinetic_energy": "O 84%"}, {"frequency_cm-1": 73, "symmetry": "A", "relative_intensity": null, "raman_active": true, "kinetic_energy": "O 83%"}, {"frequency_cm-1": 74, "symmetry": "B3 (∥ a)", "relative_intensity": 0, "raman_active": true, "kinetic_energy": "O 66%, Na 15%"}, {"frequency_cm-1": 77, "symmetry": "A", "relative_intensity": null, "raman_active": true, "kinetic_energy": "O 60%, Na 17%"}, {"frequency_cm-1": 80, "symmetry": "B2 (∥ b)", "relative_intensity": 0, "raman_active": true, "kinetic_energy": "O 67%, S 18%"}, {"frequency_cm-1": 88, "symmetry": "A", "relative_intensity": null, "raman_active": true, "kinetic_energy": "O 62%, S 21%", "motion": "shifts SO₄ groups"}, {"frequency_cm-1": 94, "symmetry": "B3 (∥ a)", "relative_intensity": 0, "raman_active": true, "kinetic_energy": "O 78%"}, {"frequency_cm-1": 103, "symmetry": "B1 (∥ c)", "relative_intensity": 0, "raman_active": true, "kinetic_energy": "O 78%", "motion": "turns SO₄ groups"}, {"frequency_cm-1": 104, "symmetry": "B2 (∥ b)", "relative_intensity": 0, "raman_active": true, "kinetic_energy": "O 80%"}, {"frequency_cm-1": 108, "symmetry": "B2 (∥ b)", "relative_intensity": 0, "raman_active": true, "kinetic_energy": "O 72%"}, {"frequency_cm-1": 113, "symmetry": "B1 (∥ c)", "relative_intensity": 0, "raman_active": true, "kinetic_energy": "O 68%"}, {"frequency_cm-1": 114, "symmetry": "A", "relative_intensity": null, "raman_active": true, "kinetic_energy": "O 66%, Na 24%"}, {"frequency_cm-1": 115, "symmetry": "B3 (∥ a)", "relative_intensity": 0, "raman_active": true, "kinetic_energy": "O 57%, Na 33%"}, {"frequency_cm-1": 118, "symmetry": "A", "relative_intensity": null, "raman_active": true, "kinetic_energy": "O 75%"}, {"frequency_cm-1": 120, "symmetry": "B2 (∥ b)", "relative_intensity": 0, "raman_active": true, "kinetic_energy": "O 65%, Na 26%"}, {"frequency_cm-1": 123, "symmetry": "B3 (∥ a)", "relative_intensity": 0, "raman_active": true, "kinetic_energy": "O 74%"}, {"frequency_cm-1": 126, "symmetry": "B3 (∥ a)", "relative_intensity": 0, "raman_active": true, "kinetic_energy": "O 63%, S 18%"}, {"frequency_cm-1": 128, "symmetry": "A", "relative_intensity": null, "raman_active": true, "kinetic_energy": "O 62%, Na 31%"}, {"frequency_cm-1": 129, "symmetry": "B1 (∥ c)", "relative_intensity": 0, "raman_active": true, "kinetic_energy": "O 88%", "motion": "turns SO₄ groups"}, {"frequency_cm-1": 133, "symmetry": "B1 (∥ c)", "relative_intensity": 0, "raman_active": true, "kinetic_energy": "O 93%", "motion": "shifts H₂O groups"}, {"frequency_cm-1": 136, "symmetry": "B2 (∥ b)", "relative_intensity": 0, "raman_active": true, "kinetic_energy": "O 89%", "motion": "shifts H₂O groups"}, {"frequency_cm-1": 143, "symmetry": "B2 (∥ b)", "relative_intensity": 0, "raman_active": true, "kinetic_energy": "O 72%, Na 21%"}, {"frequency_cm-1": 143, "symmetry": "B3 (∥ a)", "relative_intensity": 0, "raman_active": true, "kinetic_energy": "O 70%, S 22%", "motion": "shifts SO₄ groups"}, {"frequency_cm-1": 168, "symmetry": "B1 (∥ c)", "relative_intensity": 0, "raman_active": true, "kinetic_energy": "O 63%, Na 29%"}, {"frequency_cm-1": 170, "symmetry": "B3 (∥ a)", "relative_intensity": 0, "raman_active": true, "kinetic_energy": "Na 68%, O 21%"}, {"frequency_cm-1": 174, "symmetry": "A", "relative_intensity": null, "raman_active": true, "kinetic_energy": "Na 59%, O 28%"}, {"frequency_cm-1": 176, "symmetry": "B1 (∥ c)", "relative_intensity": 0, "raman_active": true, "kinetic_energy": "O 63%"}, {"frequency_cm-1": 177, "symmetry": "B2 (∥ b)", "relative_intensity": 2, "raman_active": true, "kinetic_energy": "O 64%, Na 20%"}, {"frequency_cm-1": 183, "symmetry": "B2 (∥ b)", "relative_intensity": 0, "raman_active": true, "kinetic_energy": "O 58%, Na 18%"}, {"frequency_cm-1": 185, "symmetry": "B1 (∥ c)", "relative_intensity": 0, "raman_active": true, "kinetic_energy": "O 63%, Na 27%"}, {"frequency_cm-1": 186, "symmetry": "A", "relative_intensity": null, "raman_active": true, "kinetic_energy": "N 47%, O 34%, H 19%", "motion": "shifts NH₄ groups"}, {"frequency_cm-1": 190, "symmetry": "B1 (∥ c)", "relative_intensity": 2, "raman_active": true, "kinetic_energy": "N 47%, O 26%, H 20%", "motion": "shifts NH₄ groups"}, {"frequency_cm-1": 192, "symmetry": "B2 (∥ b)", "relative_intensity": 0, "raman_active": true, "kinetic_energy": "N 42%, O 26%, H 16%"}, {"frequency_cm-1": 197, "symmetry": "A", "relative_intensity": null, "raman_active": true, "kinetic_energy": "O 47%, N 29%, H 15%"}, {"frequency_cm-1": 197, "symmetry": "B3 (∥ a)", "relative_intensity": 2, "raman_active": true, "kinetic_energy": "N 43%, O 28%, H 17%"}, {"frequency_cm-1": 202, "symmetry": "B2 (∥ b)", "relative_intensity": 2, "raman_active": true, "kinetic_energy": "N 38%, O 28%, Na 17%"}, {"frequency_cm-1": 202, "symmetry": "B1 (∥ c)", "relative_intensity": 0, "raman_active": true, "kinetic_energy": "N 44%, Na 21%, O 20%", "motion": "shifts NH₄ groups"}, {"frequency_cm-1": 205, "symmetry": "A", "relative_intensity": null, "raman_active": true, "kinetic_energy": "Na 47%, O 42%"}, {"frequency_cm-1": 206, "symmetry": "B3 (∥ a)", "relative_intensity": 0, "raman_active": true, "kinetic_energy": "N 43%, O 34%", "motion": "shifts NH₄ groups"}, {"frequency_cm-1": 211, "symmetry": "B3 (∥ a)", "relative_intensity": 7, "raman_active": true, "kinetic_energy": "Na 44%, O 38%"}, {"frequency_cm-1": 212, "symmetry": "B3 (∥ a)", "relative_intensity": 0, "raman_active": true, "kinetic_energy": "O 55%, Na 23%"}, {"frequency_cm-1": 216, "symmetry": "A", "relative_intensity": null, "raman_active": true, "kinetic_energy": "O 45%, Na 29%"}, {"frequency_cm-1": 217, "symmetry": "B1 (∥ c)", "relative_intensity": 0, "raman_active": true, "kinetic_energy": "O 55%, Na 26%"}, {"frequency_cm-1": 221, "symmetry": "B2 (∥ b)", "relative_intensity": 0, "raman_active": true, "kinetic_energy": "O 44%, Na 40%"}, {"frequency_cm-1": 221, "symmetry": "B3 (∥ a)", "relative_intensity": 2, "raman_active": true, "kinetic_energy": "O 72%"}, {"frequency_cm-1": 226, "symmetry": "A", "relative_intensity": null, "raman_active": true, "kinetic_energy": "O 69%, Na 16%"}, {"frequency_cm-1": 227, "symmetry": "B2 (∥ b)", "relative_intensity": 2, "raman_active": true, "kinetic_energy": "O 45%, N 33%"}, {"frequency_cm-1": 233, "symmetry": "B1 (∥ c)", "relative_intensity": 6, "raman_active": true, "kinetic_energy": "O 33%, N 32%, Na 23%"}, {"frequency_cm-1": 234, "symmetry": "B1 (∥ c)", "relative_intensity": 2, "raman_active": true, "kinetic_energy": "O 78%", "motion": "shifts H₂O groups"}, {"frequency_cm-1": 239, "symmetry": "B2 (∥ b)", "relative_intensity": 7, "raman_active": true, "kinetic_energy": "O 63%"}, {"frequency_cm-1": 240, "symmetry": "B3 (∥ a)", "relative_intensity": 2, "raman_active": true, "kinetic_energy": "O 48%, N 22%, Na 20%"}, {"frequency_cm-1": 243, "symmetry": "A", "relative_intensity": null, "raman_active": true, "kinetic_energy": "N 59%, O 19%, H 17%", "motion": "shifts NH₄ groups"}, {"frequency_cm-1": 247, "symmetry": "A", "relative_intensity": null, "raman_active": true, "kinetic_energy": "O 71%", "motion": "shifts H₂O groups"}, {"frequency_cm-1": 258, "symmetry": "B2 (∥ b)", "relative_intensity": 0, "raman_active": true, "kinetic_energy": "O 49%, N 26%"}, {"frequency_cm-1": 262, "symmetry": "B1 (∥ c)", "relative_intensity": 2, "raman_active": true, "kinetic_energy": "N 36%, O 35%"}, {"frequency_cm-1": 269, "symmetry": "B3 (∥ a)", "relative_intensity": 0, "raman_active": true, "kinetic_energy": "O 48%, N 31%"}, {"frequency_cm-1": 280, "symmetry": "A", "relative_intensity": null, "raman_active": true, "kinetic_energy": "O 78%", "motion": "shifts H₂O groups"}, {"frequency_cm-1": 281, "symmetry": "B3 (∥ a)", "relative_intensity": 0, "raman_active": true, "kinetic_energy": "O 71%", "motion": "shifts H₂O groups"}, {"frequency_cm-1": 283, "symmetry": "B3 (∥ a)", "relative_intensity": 0, "raman_active": true, "kinetic_energy": "O 81%", "motion": "shifts H₂O groups"}, {"frequency_cm-1": 285, "symmetry": "A", "relative_intensity": null, "raman_active": true, "kinetic_energy": "O 80%", "motion": "shifts H₂O groups"}, {"frequency_cm-1": 306, "symmetry": "B1 (∥ c)", "relative_intensity": 0, "raman_active": true, "kinetic_energy": "O 63%, Na 27%", "motion": "shifts H₂O groups"}, {"frequency_cm-1": 308, "symmetry": "B2 (∥ b)", "relative_intensity": 0, "raman_active": true, "kinetic_energy": "O 56%, Na 32%", "motion": "shifts H₂O groups"}, {"frequency_cm-1": 328, "symmetry": "B2 (∥ b)", "relative_intensity": 0, "raman_active": true, "kinetic_energy": "O 37%, Na 36%, H 25%"}, {"frequency_cm-1": 331, "symmetry": "B1 (∥ c)", "relative_intensity": 0, "raman_active": true, "kinetic_energy": "O 47%, Na 44%"}, {"frequency_cm-1": 335, "symmetry": "A", "relative_intensity": null, "raman_active": true, "kinetic_energy": "H 92%", "motion": "turns NH₄ groups"}, {"frequency_cm-1": 336, "symmetry": "B3 (∥ a)", "relative_intensity": 0, "raman_active": true, "kinetic_energy": "H 92%", "motion": "turns NH₄ groups"}, {"frequency_cm-1": 338, "symmetry": "B1 (∥ c)", "relative_intensity": 0, "raman_active": true, "kinetic_energy": "H 89%", "motion": "turns NH₄ groups"}, {"frequency_cm-1": 339, "symmetry": "B2 (∥ b)", "relative_intensity": 0, "raman_active": true, "kinetic_energy": "H 70%, O 16%", "motion": "turns NH₄ groups"}, {"frequency_cm-1": 404, "symmetry": "B3 (∥ a)", "relative_intensity": 0, "raman_active": true, "kinetic_energy": "H 95%", "motion": "turns NH₄ groups"}, {"frequency_cm-1": 406, "symmetry": "B1 (∥ c)", "relative_intensity": 0, "raman_active": true, "kinetic_energy": "H 96%", "motion": "turns NH₄ groups"}, {"frequency_cm-1": 407, "symmetry": "A", "relative_intensity": null, "raman_active": true, "kinetic_energy": "H 93%", "motion": "turns NH₄ groups"}, {"frequency_cm-1": 407, "symmetry": "B2 (∥ b)", "relative_intensity": 0, "raman_active": true, "kinetic_energy": "H 93%", "motion": "turns NH₄ groups"}, {"frequency_cm-1": 439, "symmetry": "A", "relative_intensity": null, "raman_active": true, "kinetic_energy": "O 91%", "motion": "bends SO₄ groups"}, {"frequency_cm-1": 440, "symmetry": "B3 (∥ a)", "relative_intensity": 0, "raman_active": true, "kinetic_energy": "O 95%", "motion": "bends SO₄ groups"}, {"frequency_cm-1": 442, "symmetry": "B1 (∥ c)", "relative_intensity": 0, "raman_active": true, "kinetic_energy": "O 95%", "motion": "bends SO₄ groups"}, {"frequency_cm-1": 443, "symmetry": "B2 (∥ b)", "relative_intensity": 0, "raman_active": true, "kinetic_energy": "O 93%", "motion": "bends SO₄ groups"}, {"frequency_cm-1": 457, "symmetry": "B3 (∥ a)", "relative_intensity": 0, "raman_active": true, "kinetic_energy": "O 81%, H 17%", "motion": "bends SO₄ groups"}, {"frequency_cm-1": 458, "symmetry": "A", "relative_intensity": null, "raman_active": true, "kinetic_energy": "O 92%", "motion": "bends SO₄ groups"}, {"frequency_cm-1": 461, "symmetry": "B2 (∥ b)", "relative_intensity": 0, "raman_active": true, "kinetic_energy": "O 92%", "motion": "bends SO₄ groups"}, {"frequency_cm-1": 463, "symmetry": "B1 (∥ c)", "relative_intensity": 0, "raman_active": true, "kinetic_energy": "O 87%", "motion": "bends SO₄ groups"}, {"frequency_cm-1": 481, "symmetry": "B1 (∥ c)", "relative_intensity": 0, "raman_active": true, "kinetic_energy": "H 81%, O 16%", "motion": "turns NH₄ groups"}, {"frequency_cm-1": 486, "symmetry": "B2 (∥ b)", "relative_intensity": 0, "raman_active": true, "kinetic_energy": "H 90%", "motion": "turns NH₄ groups"}, {"frequency_cm-1": 489, "symmetry": "A", "relative_intensity": null, "raman_active": true, "kinetic_energy": "H 88%", "motion": "turns NH₄ groups"}, {"frequency_cm-1": 489, "symmetry": "B3 (∥ a)", "relative_intensity": 0, "raman_active": true, "kinetic_energy": "H 81%, O 18%", "motion": "turns NH₄ groups"}, {"frequency_cm-1": 569, "symmetry": "A", "relative_intensity": null, "raman_active": true, "kinetic_energy": "H 81%", "motion": "turns H₂O groups"}, {"frequency_cm-1": 571, "symmetry": "B3 (∥ a)", "relative_intensity": 1, "raman_active": true, "kinetic_energy": "H 94%", "motion": "turns H₂O groups"}, {"frequency_cm-1": 584, "symmetry": "B2 (∥ b)", "relative_intensity": 1, "raman_active": true, "kinetic_energy": "H 86%", "motion": "turns H₂O groups"}, {"frequency_cm-1": 587, "symmetry": "B1 (∥ c)", "relative_intensity": 4, "raman_active": true, "kinetic_energy": "H 93%", "motion": "turns H₂O groups"}, {"frequency_cm-1": 599, "symmetry": "B1 (∥ c)", "relative_intensity": 0, "raman_active": true, "kinetic_energy": "O 59%, H 24%, S 16%", "motion": "bends SO₄ groups"}, {"frequency_cm-1": 599, "symmetry": "B2 (∥ b)", "relative_intensity": 1, "raman_active": true, "kinetic_energy": "O 67%, S 20%", "motion": "bends SO₄ groups"}, {"frequency_cm-1": 600, "symmetry": "B3 (∥ a)", "relative_intensity": 3, "raman_active": true, "kinetic_energy": "O 66%, S 19%", "motion": "bends SO₄ groups"}, {"frequency_cm-1": 601, "symmetry": "A", "relative_intensity": null, "raman_active": true, "kinetic_energy": "O 69%, S 20%", "motion": "bends SO₄ groups"}, {"frequency_cm-1": 602, "symmetry": "B1 (∥ c)", "relative_intensity": 1, "raman_active": true, "kinetic_energy": "O 70%, S 22%", "motion": "bends SO₄ groups"}, {"frequency_cm-1": 603, "symmetry": "B3 (∥ a)", "relative_intensity": 1, "raman_active": true, "kinetic_energy": "O 67%, S 21%", "motion": "bends SO₄ groups"}, {"frequency_cm-1": 606, "symmetry": "A", "relative_intensity": null, "raman_active": true, "kinetic_energy": "O 61%, H 22%, S 17%", "motion": "bends SO₄ groups"}, {"frequency_cm-1": 608, "symmetry": "B2 (∥ b)", "relative_intensity": 1, "raman_active": true, "kinetic_energy": "O 71%, S 20%", "motion": "bends SO₄ groups"}, {"frequency_cm-1": 618, "symmetry": "A", "relative_intensity": null, "raman_active": true, "kinetic_energy": "O 74%, S 20%", "motion": "bends SO₄ groups"}, {"frequency_cm-1": 621, "symmetry": "B1 (∥ c)", "relative_intensity": 3, "raman_active": true, "kinetic_energy": "O 74%, S 19%", "motion": "bends SO₄ groups"}, {"frequency_cm-1": 621, "symmetry": "B3 (∥ a)", "relative_intensity": 0, "raman_active": true, "kinetic_energy": "O 76%, S 17%", "motion": "bends SO₄ groups"}, {"frequency_cm-1": 622, "symmetry": "B2 (∥ b)", "relative_intensity": 0, "raman_active": true, "kinetic_energy": "O 68%, S 16%", "motion": "bends SO₄ groups"}, {"frequency_cm-1": 639, "symmetry": "A", "relative_intensity": null, "raman_active": true, "kinetic_energy": "H 86%", "motion": "turns H₂O groups"}, {"frequency_cm-1": 641, "symmetry": "B2 (∥ b)", "relative_intensity": 9, "raman_active": true, "kinetic_energy": "H 88%", "motion": "turns H₂O groups"}, {"frequency_cm-1": 646, "symmetry": "B1 (∥ c)", "relative_intensity": 0, "raman_active": true, "kinetic_energy": "H 79%, O 17%", "motion": "turns H₂O groups"}, {"frequency_cm-1": 646, "symmetry": "B3 (∥ a)", "relative_intensity": 0, "raman_active": true, "kinetic_energy": "H 83%", "motion": "turns H₂O groups"}, {"frequency_cm-1": 660, "symmetry": "A", "relative_intensity": null, "raman_active": true, "kinetic_energy": "H 94%", "motion": "turns H₂O groups"}, {"frequency_cm-1": 661, "symmetry": "B2 (∥ b)", "relative_intensity": 3, "raman_active": true, "kinetic_energy": "H 90%", "motion": "turns H₂O groups"}, {"frequency_cm-1": 667, "symmetry": "B1 (∥ c)", "relative_intensity": 0, "raman_active": true, "kinetic_energy": "H 93%", "motion": "turns H₂O groups"}, {"frequency_cm-1": 667, "symmetry": "B3 (∥ a)", "relative_intensity": 7, "raman_active": true, "kinetic_energy": "H 95%", "motion": "turns H₂O groups"}, {"frequency_cm-1": 740, "symmetry": "A", "relative_intensity": null, "raman_active": true, "kinetic_energy": "H 94%", "motion": "turns H₂O groups"}, {"frequency_cm-1": 748, "symmetry": "B2 (∥ b)", "relative_intensity": 0, "raman_active": true, "kinetic_energy": "H 93%", "motion": "turns H₂O groups"}, {"frequency_cm-1": 751, "symmetry": "B3 (∥ a)", "relative_intensity": 0, "raman_active": true, "kinetic_energy": "H 94%", "motion": "turns H₂O groups"}, {"frequency_cm-1": 759, "symmetry": "B1 (∥ c)", "relative_intensity": 0, "raman_active": true, "kinetic_energy": "H 89%", "motion": "turns H₂O groups"}, {"frequency_cm-1": 761, "symmetry": "B2 (∥ b)", "relative_intensity": 0, "raman_active": true, "kinetic_energy": "H 93%", "motion": "turns H₂O groups"}, {"frequency_cm-1": 762, "symmetry": "B1 (∥ c)", "relative_intensity": 1, "raman_active": true, "kinetic_energy": "H 94%", "motion": "turns H₂O groups"}, {"frequency_cm-1": 765, "symmetry": "A", "relative_intensity": null, "raman_active": true, "kinetic_energy": "H 93%", "motion": "turns H₂O groups"}, {"frequency_cm-1": 766, "symmetry": "B3 (∥ a)", "relative_intensity": 13, "raman_active": true, "kinetic_energy": "H 89%", "motion": "turns H₂O groups"}, {"frequency_cm-1": 782, "symmetry": "B1 (∥ c)", "relative_intensity": 3, "raman_active": true, "kinetic_energy": "H 94%", "motion": "turns H₂O groups"}, {"frequency_cm-1": 789, "symmetry": "B3 (∥ a)", "relative_intensity": 9, "raman_active": true, "kinetic_energy": "H 93%", "motion": "turns H₂O groups"}, {"frequency_cm-1": 792, "symmetry": "A", "relative_intensity": null, "raman_active": true, "kinetic_energy": "H 92%", "motion": "turns H₂O groups"}, {"frequency_cm-1": 792, "symmetry": "B2 (∥ b)", "relative_intensity": 0, "raman_active": true, "kinetic_energy": "H 91%", "motion": "turns H₂O groups"}, {"frequency_cm-1": 975, "symmetry": "B1 (∥ c)", "relative_intensity": 3, "raman_active": true, "kinetic_energy": "O 97%", "motion": "stretches S–O symmetrically"}, {"frequency_cm-1": 977, "symmetry": "A", "relative_intensity": null, "raman_active": true, "kinetic_energy": "O 98%", "motion": "stretches S–O symmetrically"}, {"frequency_cm-1": 977, "symmetry": "B2 (∥ b)", "relative_intensity": 0, "raman_active": true, "kinetic_energy": "O 98%", "motion": "stretches S–O symmetrically"}, {"frequency_cm-1": 978, "symmetry": "B3 (∥ a)", "relative_intensity": 0, "raman_active": true, "kinetic_energy": "O 98%", "motion": "stretches S–O symmetrically"}, {"frequency_cm-1": 1049, "symmetry": "A", "relative_intensity": null, "raman_active": true, "kinetic_energy": "O 54%, S 44%", "motion": "stretches S–O antisymmetrically"}, {"frequency_cm-1": 1050, "symmetry": "B2 (∥ b)", "relative_intensity": 1, "raman_active": true, "kinetic_energy": "O 54%, S 44%", "motion": "stretches S–O antisymmetrically"}, {"frequency_cm-1": 1052, "symmetry": "B3 (∥ a)", "relative_intensity": 54, "raman_active": true, "kinetic_energy": "O 54%, S 44%", "motion": "stretches S–O antisymmetrically"}, {"frequency_cm-1": 1056, "symmetry": "B1 (∥ c)", "relative_intensity": 0, "raman_active": true, "kinetic_energy": "O 54%, S 44%", "motion": "stretches S–O antisymmetrically"}, {"frequency_cm-1": 1099, "symmetry": "B1 (∥ c)", "relative_intensity": 48, "raman_active": true, "kinetic_energy": "O 56%, S 43%", "motion": "stretches S–O antisymmetrically"}, {"frequency_cm-1": 1102, "symmetry": "A", "relative_intensity": null, "raman_active": true, "kinetic_energy": "O 56%, S 44%", "motion": "stretches S–O antisymmetrically"}, {"frequency_cm-1": 1123, "symmetry": "B3 (∥ a)", "relative_intensity": 0, "raman_active": true, "kinetic_energy": "O 54%, S 44%", "motion": "stretches S–O antisymmetrically"}, {"frequency_cm-1": 1139, "symmetry": "B2 (∥ b)", "relative_intensity": 2, "raman_active": true, "kinetic_energy": "O 54%, S 44%", "motion": "stretches S–O antisymmetrically"}, {"frequency_cm-1": 1156, "symmetry": "B2 (∥ b)", "relative_intensity": 37, "raman_active": true, "kinetic_energy": "O 55%, S 43%", "motion": "stretches S–O antisymmetrically"}, {"frequency_cm-1": 1158, "symmetry": "A", "relative_intensity": null, "raman_active": true, "kinetic_energy": "O 55%, S 43%", "motion": "stretches S–O antisymmetrically"}, {"frequency_cm-1": 1161, "symmetry": "B1 (∥ c)", "relative_intensity": 0, "raman_active": true, "kinetic_energy": "O 55%, S 43%", "motion": "stretches S–O antisymmetrically"}, {"frequency_cm-1": 1162, "symmetry": "B3 (∥ a)", "relative_intensity": 0, "raman_active": true, "kinetic_energy": "O 54%, S 43%", "motion": "stretches S–O antisymmetrically"}, {"frequency_cm-1": 1447, "symmetry": "B1 (∥ c)", "relative_intensity": 0, "raman_active": true, "kinetic_energy": "H 88%", "motion": "bends NH₄ groups"}, {"frequency_cm-1": 1449, "symmetry": "B3 (∥ a)", "relative_intensity": 5, "raman_active": true, "kinetic_energy": "H 88%", "motion": "bends NH₄ groups"}, {"frequency_cm-1": 1450, "symmetry": "B2 (∥ b)", "relative_intensity": 1, "raman_active": true, "kinetic_energy": "H 88%", "motion": "bends NH₄ groups"}, {"frequency_cm-1": 1451, "symmetry": "A", "relative_intensity": null, "raman_active": true, "kinetic_energy": "H 87%", "motion": "bends NH₄ groups"}, {"frequency_cm-1": 1482, "symmetry": "B2 (∥ b)", "relative_intensity": 8, "raman_active": true, "kinetic_energy": "H 87%", "motion": "bends NH₄ groups"}, {"frequency_cm-1": 1485, "symmetry": "A", "relative_intensity": null, "raman_active": true, "kinetic_energy": "H 86%", "motion": "bends NH₄ groups"}, {"frequency_cm-1": 1493, "symmetry": "B1 (∥ c)", "relative_intensity": 5, "raman_active": true, "kinetic_energy": "H 87%", "motion": "bends NH₄ groups"}, {"frequency_cm-1": 1497, "symmetry": "B3 (∥ a)", "relative_intensity": 0, "raman_active": true, "kinetic_energy": "H 86%", "motion": "bends NH₄ groups"}, {"frequency_cm-1": 1512, "symmetry": "B3 (∥ a)", "relative_intensity": 0, "raman_active": true, "kinetic_energy": "H 88%", "motion": "bends NH₄ groups"}, {"frequency_cm-1": 1512, "symmetry": "B1 (∥ c)", "relative_intensity": 2, "raman_active": true, "kinetic_energy": "H 87%", "motion": "bends NH₄ groups"}, {"frequency_cm-1": 1513, "symmetry": "A", "relative_intensity": null, "raman_active": true, "kinetic_energy": "H 88%", "motion": "bends NH₄ groups"}, {"frequency_cm-1": 1514, "symmetry": "B2 (∥ b)", "relative_intensity": 7, "raman_active": true, "kinetic_energy": "H 87%", "motion": "bends NH₄ groups"}, {"frequency_cm-1": 1663, "symmetry": "B1 (∥ c)", "relative_intensity": 7, "raman_active": true, "kinetic_energy": "H 94%", "motion": "bends H₂O groups"}, {"frequency_cm-1": 1666, "symmetry": "A", "relative_intensity": null, "raman_active": true, "kinetic_energy": "H 94%", "motion": "bends H₂O groups"}, {"frequency_cm-1": 1672, "symmetry": "B2 (∥ b)", "relative_intensity": 0, "raman_active": true, "kinetic_energy": "H 94%", "motion": "bends H₂O groups"}, {"frequency_cm-1": 1675, "symmetry": "B3 (∥ a)", "relative_intensity": 0, "raman_active": true, "kinetic_energy": "H 94%", "motion": "bends H₂O groups"}, {"frequency_cm-1": 1683, "symmetry": "B2 (∥ b)", "relative_intensity": 2, "raman_active": true, "kinetic_energy": "H 94%", "motion": "bends H₂O groups"}, {"frequency_cm-1": 1685, "symmetry": "A", "relative_intensity": null, "raman_active": true, "kinetic_energy": "H 94%", "motion": "bends H₂O groups"}, {"frequency_cm-1": 1695, "symmetry": "B3 (∥ a)", "relative_intensity": 1, "raman_active": true, "kinetic_energy": "H 94%", "motion": "bends H₂O groups"}, {"frequency_cm-1": 1703, "symmetry": "B1 (∥ c)", "relative_intensity": 0, "raman_active": true, "kinetic_energy": "H 94%", "motion": "bends H₂O groups"}, {"frequency_cm-1": 1726, "symmetry": "B3 (∥ a)", "relative_intensity": 0, "raman_active": true, "kinetic_energy": "H 100%", "motion": "bends NH₄ groups"}, {"frequency_cm-1": 1726, "symmetry": "B1 (∥ c)", "relative_intensity": 0, "raman_active": true, "kinetic_energy": "H 100%", "motion": "bends NH₄ groups"}, {"frequency_cm-1": 1729, "symmetry": "A", "relative_intensity": null, "raman_active": true, "kinetic_energy": "H 99%", "motion": "bends NH₄ groups"}, {"frequency_cm-1": 1729, "symmetry": "B2 (∥ b)", "relative_intensity": 0, "raman_active": true, "kinetic_energy": "H 99%", "motion": "bends NH₄ groups"}, {"frequency_cm-1": 1750, "symmetry": "B1 (∥ c)", "relative_intensity": 0, "raman_active": true, "kinetic_energy": "H 100%", "motion": "bends NH₄ groups"}, {"frequency_cm-1": 1753, "symmetry": "B3 (∥ a)", "relative_intensity": 0, "raman_active": true, "kinetic_energy": "H 99%", "motion": "bends NH₄ groups"}, {"frequency_cm-1": 1754, "symmetry": "B2 (∥ b)", "relative_intensity": 0, "raman_active": true, "kinetic_energy": "H 100%", "motion": "bends NH₄ groups"}, {"frequency_cm-1": 1755, "symmetry": "A", "relative_intensity": null, "raman_active": true, "kinetic_energy": "H 99%", "motion": "bends NH₄ groups"}, {"frequency_cm-1": 3206, "symmetry": "B1 (∥ c)", "relative_intensity": 0, "raman_active": true, "kinetic_energy": "H 99%", "motion": "stretches N–H"}, {"frequency_cm-1": 3206, "symmetry": "B3 (∥ a)", "relative_intensity": 0, "raman_active": true, "kinetic_energy": "H 98%", "motion": "stretches N–H"}, {"frequency_cm-1": 3207, "symmetry": "B2 (∥ b)", "relative_intensity": 21, "raman_active": true, "kinetic_energy": "H 97%", "motion": "stretches N–H"}, {"frequency_cm-1": 3208, "symmetry": "A", "relative_intensity": null, "raman_active": true, "kinetic_energy": "H 97%", "motion": "stretches N–H"}, {"frequency_cm-1": 3224, "symmetry": "B1 (∥ c)", "relative_intensity": 87, "raman_active": true, "kinetic_energy": "H 91%", "motion": "stretches N–H antisymmetrically"}, {"frequency_cm-1": 3225, "symmetry": "A", "relative_intensity": null, "raman_active": true, "kinetic_energy": "H 91%", "motion": "stretches N–H antisymmetrically"}, {"frequency_cm-1": 3232, "symmetry": "B3 (∥ a)", "relative_intensity": 5, "raman_active": true, "kinetic_energy": "H 91%", "motion": "stretches N–H antisymmetrically"}, {"frequency_cm-1": 3234, "symmetry": "B2 (∥ b)", "relative_intensity": 17, "raman_active": true, "kinetic_energy": "H 92%", "motion": "stretches N–H antisymmetrically"}, {"frequency_cm-1": 3245, "symmetry": "A", "relative_intensity": null, "raman_active": true, "kinetic_energy": "H 92%", "motion": "stretches N–H antisymmetrically"}, {"frequency_cm-1": 3258, "symmetry": "B1 (∥ c)", "relative_intensity": 2, "raman_active": true, "kinetic_energy": "H 92%", "motion": "stretches N–H antisymmetrically"}, {"frequency_cm-1": 3258, "symmetry": "B2 (∥ b)", "relative_intensity": 2, "raman_active": true, "kinetic_energy": "H 91%", "motion": "stretches N–H antisymmetrically"}, {"frequency_cm-1": 3259, "symmetry": "B3 (∥ a)", "relative_intensity": 66, "raman_active": true, "kinetic_energy": "H 92%", "motion": "stretches N–H antisymmetrically"}, {"frequency_cm-1": 3268, "symmetry": "A", "relative_intensity": null, "raman_active": true, "kinetic_energy": "H 93%", "motion": "stretches N–H antisymmetrically"}, {"frequency_cm-1": 3275, "symmetry": "B2 (∥ b)", "relative_intensity": 43, "raman_active": true, "kinetic_energy": "H 93%", "motion": "stretches N–H antisymmetrically"}, {"frequency_cm-1": 3280, "symmetry": "B3 (∥ a)", "relative_intensity": 1, "raman_active": true, "kinetic_energy": "H 92%", "motion": "stretches N–H antisymmetrically"}, {"frequency_cm-1": 3286, "symmetry": "B1 (∥ c)", "relative_intensity": 1, "raman_active": true, "kinetic_energy": "H 92%", "motion": "stretches N–H antisymmetrically"}, {"frequency_cm-1": 3425, "symmetry": "B3 (∥ a)", "relative_intensity": 14, "raman_active": true, "kinetic_energy": "H 94%", "motion": "stretches O–H"}, {"frequency_cm-1": 3426, "symmetry": "A", "relative_intensity": null, "raman_active": true, "kinetic_energy": "H 95%", "motion": "stretches O–H"}, {"frequency_cm-1": 3426, "symmetry": "B1 (∥ c)", "relative_intensity": 2, "raman_active": true, "kinetic_energy": "H 94%", "motion": "stretches O–H"}, {"frequency_cm-1": 3428, "symmetry": "B2 (∥ b)", "relative_intensity": 100, "raman_active": true, "kinetic_energy": "H 95%", "motion": "stretches O–H"}, {"frequency_cm-1": 3441, "symmetry": "B2 (∥ b)", "relative_intensity": 8, "raman_active": true, "kinetic_energy": "H 94%", "motion": "stretches O–H"}, {"frequency_cm-1": 3445, "symmetry": "A", "relative_intensity": null, "raman_active": true, "kinetic_energy": "H 94%", "motion": "stretches O–H"}, {"frequency_cm-1": 3448, "symmetry": "B1 (∥ c)", "relative_intensity": 11, "raman_active": true, "kinetic_energy": "H 96%", "motion": "stretches O–H symmetrically"}, {"frequency_cm-1": 3461, "symmetry": "B3 (∥ a)", "relative_intensity": 11, "raman_active": true, "kinetic_energy": "H 95%", "motion": "stretches O–H"}, {"frequency_cm-1": 3490, "symmetry": "B2 (∥ b)", "relative_intensity": 39, "raman_active": true, "kinetic_energy": "H 94%", "motion": "stretches O–H"}, {"frequency_cm-1": 3491, "symmetry": "A", "relative_intensity": null, "raman_active": true, "kinetic_energy": "H 94%", "motion": "stretches O–H"}, {"frequency_cm-1": 3506, "symmetry": "B1 (∥ c)", "relative_intensity": 16, "raman_active": true, "kinetic_energy": "H 93%", "motion": "stretches O–H"}, {"frequency_cm-1": 3507, "symmetry": "B3 (∥ a)", "relative_intensity": 2, "raman_active": true, "kinetic_energy": "H 94%", "motion": "stretches O–H"}, {"frequency_cm-1": 3557, "symmetry": "A", "relative_intensity": null, "raman_active": true, "kinetic_energy": "H 94%", "motion": "stretches O–H"}, {"frequency_cm-1": 3558, "symmetry": "B2 (∥ b)", "relative_intensity": 2, "raman_active": true, "kinetic_energy": "H 94%", "motion": "stretches O–H"}, {"frequency_cm-1": 3567, "symmetry": "B1 (∥ c)", "relative_intensity": 69, "raman_active": true, "kinetic_energy": "H 94%", "motion": "stretches O–H"}, {"frequency_cm-1": 3595, "symmetry": "B3 (∥ a)", "relative_intensity": 6, "raman_active": true, "kinetic_energy": "H 94%", "motion": "stretches O–H"}]}, "structure": {"cell": {"a": 6.193, "b": 8.011, "c": 12.637}, "sites": [["Na", "4a", 0.0813, 0.2315, 0.4873], ["N", "4a", 0.1362, 0.1451, 0.1568], ["H", "4a", -0.0011, 0.7203, 0.3418], ["H", "4a", 0.1267, 0.6001, 0.824], ["H", "4a", 0.1385, 0.077, 0.0876], ["H", "4a", 0.1407, 0.0665, 0.2215], ["H", "4a", 0.1601, 0.4724, 0.9133], ["H", "4a", 0.2066, 0.7675, 0.1981], ["H", "4a", 0.2324, 0.4066, 0.6527], ["H", "4a", 0.2339, 0.7746, 0.6578], ["S", "4a", 0.1235, 0.1071, 0.884], ["O", "4a", 0.0731, 0.5828, 0.6828], ["O", "4a", 0.1088, 0.2668, 0.9403], ["O", "4a", 0.1406, 0.9677, 0.9607], ["O", "4a", 0.1718, 0.592, 0.8977], ["O", "4a", 0.1833, 0.8939, 0.3133], ["O", "4a", 0.1955, 0.6985, 0.1347]], "relaxed_in": "r²SCAN+rVV10", "starting_structure": "a calculated one from the Materials Project"}, "ground_state": {"method": "r²SCAN+rVV10", "program": "dft", "energy_above_hull_meV_per_atom": 1, "magnetic_order": "none"}, "notes_on_the_results": {"notes": ["The second strongest line, at 3224 cm⁻¹, is 87% as strong as the strongest, so a small error could make them change places.", "The Born charges, as means over directions and each element's atoms, are 1.10 for Na, −0.74 for N, 0.54 for H, 3.32 for S and −1.33 for O. A line's dipole needn't follow from the mean Born charges, since their principal values run from 0.21 to 1.16 for H and from −2.41 to −0.86 for O.", "The lowest vibration at Γ, at 35 cm⁻¹, is too near zero to tell whether the crystal would distort."]}, "run_times": {"this_property": ["r²SCAN+rVV10 finite-difference Γ-point phonons with their ground state (68 atoms, 18 k-points): 19 min on 16 vCPUs (Intel Xeon).", "r²SCAN DFPT permittivity and Born charges with their ground state (68 atoms, 18 k-points, further k-points of its own for the field's response): 41 s on 16 vCPUs (Intel Xeon).", "Together these used 5.2 vCPU-hours."]}}